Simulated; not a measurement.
{"formula": "MgTiV(PO4)3", "space_group": "Cc", "property": "relaxed structure and formation energy", "method": {"name": "r²SCAN+U (U = 1.4 eV on Ti and 1 eV on V)", "program": "dft", "known_error": "On oxides and halides with a U in our tests, it missed measured formation enthalpies by 0.03 eV per atom and volumes by 1% on average. Its competing phases and elements may have used one too. Put on one zero, their energies agreed within 0.13 meV per atom in nine of ten, but about one magnetic run in fifty ended in another state."}, "notes": ["A learned potential took the relaxation's first steps, and DFT finished it. No distortion of lower symmetry was looked for, except any that an order of spins or orbitals brings, so the crystal may be unstable against one.", "The hull is built from a list of measured and predicted phases of these elements, in the same method. Most of those were relaxed by a learned potential and then loosely by DFT, which in a few left the potential's cell as it was.", "The energies of the metals with a U, and of O₂, F₂ and Cl₂, each have a shift that is fitted to measured formation enthalpies.", "A label such as P1 counts that element's sites, in the structure's order.", "The crystal's structure is within 0.1 Å of space group R3c.", "The formation energy is relative to hcp Mg, Ti's fitted energy, V's fitted energy, black P (measured enthalpies usually start from red P or else from white P, which lies higher) and O₂'s fitted energy.", "Our list of phases has no other structure of this formula, so none was compared.", "The relaxed crystal is itself among the listed phases, one from the Materials Project.", "In our tests on oxides, the gap in r²SCAN with a U missed measured ones by 0.5 eV on average, and was about as often too wide as too narrow.", "r²SCAN+U can choose the wrong magnetic order, or give one to a crystal that really has none.", "With a U, an order of the d orbitals can distort a crystal far more than it really does."], "caution": "Some of these results are doubtful; see the notes after them.", "structure": {"cell": {"a": 14.526, "b": 8.54, "c": 8.464, "beta": 124.4}, "sites": [["Mg", "4a", 0, 0.2494, 0], ["Ti", "4a", 0.1461, 0.25, 0.8552], ["V", "4a", 0.3608, 0.2481, 0.6413], ["P", "4a", 0.1064, 0.3987, 0.456], ["P", "4a", 0.2522, 0.0446, 0.2459], ["P", "4a", 0.4005, 0.3962, 0.0448], ["O", "4a", 0.0186, 0.3261, 0.26], ["O", "4a", 0.086, 0.4223, 0.9439], ["O", "4a", 0.0961, 0.3426, 0.6192], ["O", "4a", 0.1577, 0.1491, 0.0873], ["O", "4a", 0.1939, 0.0609, 0.813], ["O", "4a", 0.2186, 0.3558, 0.4987], ["O", "4a", 0.2852, 0.3482, 0.0002], ["O", "4a", 0.3057, 0.0547, 0.6715], ["O", "4a", 0.3441, 0.1484, 0.4048], ["O", "4a", 0.4131, 0.3376, 0.8914], ["O", "4a", 0.4185, 0.4253, 0.5595], ["O", "4a", 0.486, 0.3227, 0.2439]], "relaxed_in": "r²SCAN+U (U = 1.4 eV on Ti and 1 eV on V)", "before_relaxation": {"source": "a calculated one from the Materials Project", "space_group": "R3c", "cell": {"a": 8.631, "c": 20.809}, "sites": [["Mg", "6a", 0, 0, 0], ["Ti", "6a", 0, 0, 0.1459], ["V", "6a", 0, 0, 0.3588], ["P", "18b", 0.001, 0.2958, 0.2521], ["O", "18b", 0.0062, 0.1998, 0.3121], ["O", "18b", 0.014, 0.1828, 0.9249], ["O", "18b", 0.1459, 0.4754, 0.8578], ["O", "18b", 0.1715, 0.4838, 0.243]]}}, "values": {"formation_energy_eV_per_atom": -2.772, "energy_above_hull_meV_per_atom": 9, "band_gap_eV": 1.35, "gap_is_direct": true, "least_direct_gap_eV": 1.35, "density_g_per_cm3": 3.13, "volume_Å3_per_atom": 12.03, "magnetic_order": "ferromagnetic", "kind_of_order_is_decided_in_this_method": false, "net_moment_μB_per_formula_unit": 2.0, "dimensions_of_bonding": 3, "is_polar": true, "nearest_neighbours_Å": {"P–O": 1.5, "Ti–O": 1.87, "V–O": 1.91, "Mg–O": 2.12}, "neighbours": {"Mg": "6 O at 2.12 to 2.16 Å", "Ti": "6 O (3 at 1.87, 1 at 2.05 and 2 at 2.06 Å) [TiO₆ octahedron, uneven bonds, angles 77 to 98°]", "V": "6 O at 1.91 to 2.06 Å [VO₆ octahedron, angles 80 to 97°]", "P1, P2 and P3": "4 O at 1.50 to 1.55 Å", "O1, O9 and O11": "1 P at 1.53 to 1.54 Å, 1 V at 2.02 to 2.06 Å and 1 Mg at 2.12 to 2.16 Å", "O2, O4 and O12": "1 P at 1.55 Å, 1 Ti at 2.05 to 2.06 Å and 1 Mg at 2.15 Å", "O3, O5 and O7": "1 P at 1.55 Å and 1 Ti at 1.87 Å (P–O–Ti 154 to 156°)", "O6, O8 and O10": "1 P at 1.50 to 1.51 Å and 1 V at 1.91 to 1.96 Å (P–O–V 153 to 155°)"}, "shortest_distances_of_other_pairs_Å": {"Mg–V": 2.87, "Mg–Ti": 2.99}, "lowest_mixture_of_other_formulas": [{"formula": "Mg3V4(PO4)6", "space_group": "P-1", "share_of_atoms": 0.514, "formation_energy_eV_per_atom": -2.71, "structure_is_from": "the Materials Project"}, {"formula": "MgTi4(PO4)6", "space_group": "R-3", "share_of_atoms": 0.486, "formation_energy_eV_per_atom": -2.857, "structure_is_from": "the Materials Project"}], "energy_above_that_mixture_meV_per_atom": 9}, "notes_on_the_results": {"notes": ["Another state ties with parallel spins, which are shown by convention.", "The lowest orders that were compared lie within 1 meV per magnetic atom of each other, so in this method the crystal would order only below about 10 K, if at all, unless other pairs of spins couple more strongly.", "The crystal's relaxation began in space group R3c with 36 atoms in the primitive cell, and didn't keep that symmetry.", "Through its 6 O, Mg shares faces with 1 Ti and 1 V, and corners with 6 P. Through its 6 O, Ti shares a face with 1 Mg, and corners with 6 P. Through its 6 O, V shares a face with 1 Mg, and corners with 6 P. Through its 4 O, each P shares corners with 2 Mg, 2 Ti and 2 V.", "The magnetic order is undecided, since the lowest states are too close to rank with confidence.", "The gap depends on the order: in r²SCAN+U and on the same k-points, another state, with opposed spins and no net moment, has a gap that is 0.09 eV wider.", "Occupations of the d shells' natural orbitals, out of 1 for each spin, with U = 1.4 eV on Ti and 1 eV on V: Ti, majority 0.27 × 2, 0.18, 0.17, 0.16 and minority 0.27 × 2, 0.17 × 2, 0.14; V, majority 0.98 × 2, 0.23, 0.21, 0.14 and minority 0.20, 0.19, 0.10, 0.08, 0.06.", "The electrons with a U may settle in several states, and this is the lowest that a search found in this cell. The orbitals with a U have less symmetry than the starting structure, and the atoms were free to follow.", "The band gap is direct, at the zone-boundary point k = (1, 0, 0). Both edges of the gap belong to the majority spin. The conduction bands are as low at a point near k = (0, 0.75, 0), to within 0.01 eV. Here k is in the reciprocal axes of the conventional cell."]}, "run_times": {"relaxation_and_ground_state": ["The learned potential PET-OMat, first guess at the structure, which DFT may not use (36 atoms): 16 s on 4 vCPUs (AMD EPYC).", "r²SCAN+U single point (36 atoms, 3×3×3 k-mesh, spin-polarised): 96 s on 4 vCPUs (AMD EPYC).", "r²SCAN+U search for the lowest filling of the orbitals, 3 runs (36 atoms, spin-polarised, light settings): from 52 s (6 k-points) to 12 min (9 k-points) on 4 vCPUs (AMD EPYC), summing to 16 min.", "r²SCAN+U single point, 4 runs (36 atoms): from 25 s (24 k-points, light settings) to 1.9 min (3×3×3 k-mesh, spin-polarised) on 4 vCPUs (AMD EPYC), summing to 5.7 min.", "r²SCAN+U single point, 17 runs (spin-polarised): from 13 s (36 atoms, 16 k-points, light settings) to 5.2 min (72 atoms, 64 k-points) on 16 vCPUs, summing to 16 min.", "r²SCAN+U relaxation, 6 runs (spin-polarised): from 48 s (36 atoms, 3×3×3 k-mesh, 6 steps) to 6.8 min (72 atoms, 64 k-points, 2 steps) on 16 vCPUs (AMD EPYC), summing to 14 min.", "r²SCAN+U single point with band energies, 3 runs (36 atoms, 128 k-points, spin-polarised): from 74 s (bands at 11 k-points) to 2.5 min (bands at 74 k-points) on 16 vCPUs (AMD EPYC), summing to 5.0 min.", "Together these used 11 vCPU-hours."]}}